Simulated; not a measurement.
{"formula": "Ac2C2I", "space_group": "C2/c", "property": "plasma frequency and Fermi velocity", "method": {"name": "r²SCAN+rVV10", "program": "The DFT code and BoltzTraP2 26.3.1", "known_error": "In our tests on 28 metals, its plasma frequencies missed the measured ones by 13% in the median and were mostly too high, most of all in the magnets Fe and FeSn, at 1.7 and 2.6 times the measured."}, "notes": ["BoltzTraP2 interpolated the bands from 614 irreducible k-points. The sums over the Fermi surface are at 300 K, without spin–orbit coupling. The plasma frequency is Drude's, unscreened. All electrons are taken to have one mean free path λ, which isn't calculated. Correlations that make electrons heavier are left out."], "structure": {"cell": {"a": 16.557, "b": 4.471, "c": 7.126, "beta": 99.49}, "sites": [["Ac", "8f", 0.1575, 0.1981, 0.1536], ["C", "8f", 0.2266, 0.3631, 0.5261], ["I", "4e", 0, 0.7032, 0.25]], "relaxed_in": "r²SCAN+rVV10", "starting_structure": "a calculated one from the Open Quantum Materials Database"}, "values": {"plasma_frequency_eV": 2.63, "rms_fermi_velocity_1e5_m_per_s": 4.36, "resistivity_times_mean_free_path_1e-16_ohm_m2": 42.9, "lowest_plasma_frequency_eV": 0.53, "highest_plasma_frequency_eV": 4.04, "resistivity_times_mean_free_path_along_best_axis_1e-16_ohm_m2": 21.0, "resistivity_times_mean_free_path_along_worst_axis_1e-16_ohm_m2": 351}, "ground_state": {"method": "r²SCAN+rVV10", "program": "dft", "energy_above_hull_meV_per_atom": 0, "magnetic_order": "none"}, "notes_on_the_results": {"notes": ["The plasma frequency is 4.04 eV along b, 2.03 along c and 0.53 normal to the bc plane, with a root mean square of 2.63. On their own k-mesh, these sums have 0.36 states per eV and atom at the Fermi level.", "The resistivity times λ is 21.0 × 10⁻¹⁶ Ω m² along b, 51.1 along c and 351 normal to the bc plane, with a harmonic mean of 42.9."]}, "run_times": {"this_property": ["r²SCAN+rVV10 single point with band energies, 5 runs (10 atoms, 200 k-points): from 34 s (bands at 82 k-points) to 74 s (bands at 614 k-points) on 16 vCPUs (Intel Xeon), summing to 4.6 min.", "BoltzTraP2, band interpolation and Boltzmann transport, 3 runs (10 atoms, 3 bands): from 2 s (257 irreducible k-points) to 3 s (614 irreducible k-points) on 4 vCPUs (AMD EPYC), summing to 8 s.", "Together these used 74 vCPU-minutes."]}}